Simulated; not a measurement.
{"formula": "MnCr2WO8", "space_group": "Cmmm", "property": "magnetic ground state among collinear orders", "method": {"name": "r²SCAN+U (U = 1.7 eV on Mn, 1 eV on Cr and 3 eV on W)", "program": "dft", "known_error": "On oxides and halides with a U in our tests, it told rightly whether a magnet has a net moment or is an antiferromagnet in 158 of 184, missed measured ordered moments by 0.3 μB on average, and gave an order to 10 of 11 that really have none. Its competing phases and elements may have used any of our builds. Put on one zero, their energies agreed within 0.13 meV per atom in nine of ten, but about one magnetic run in fifty ended in another state."}, "notes": ["The moments are spins alone, and a site's is that within a sphere whose radius is about 0.4 of its atom's shortest bond.", "The values with spin–orbit coupling rest on a further run, with no atom moved and the spins started along c. All the others leave it out.", "In our tests on oxides, the gap in r²SCAN with a U missed measured ones by 0.5 eV on average, and was about as often too wide as too narrow."], "caution": "Some of these results are doubtful; see the notes after them.", "values": {"magnetic_order": "antiferromagnetic", "kind_of_order_is_decided_in_this_method": true, "net_moment_μB_per_formula_unit": 0.0, "site_moments_μB": {"Mn": [2.62, -2.62], "Cr": [2.31, -2.31]}, "with_spin_orbit": {"sizes_of_spin_moments_μB": {"Mn": 2.62, "Cr": 2.31}}, "without_it_on_the_same_k_points": {"sizes_of_spin_moments_μB": {"Mn": 2.62, "Cr": 2.31}}, "list_of_orders": [{"order": "the ground state's order (spins opposed in all of the Cr–Cr pairs at 2.88 Å, none at 3.04 Å, half of the Cr–Mn pairs at 3.49 Å and half of the Mn–Mn pairs at 4.54 Å)", "energy_meV_per_magnetic_atom": -23}, {"order": "spins opposed in none of the Cr–Cr pairs at 2.88 Å, none at 3.04 Å, all of the Cr–Mn pairs at 3.49 Å and all of the Mn–Mn pairs at 4.54 Å", "energy_meV_per_magnetic_atom": -22}, {"order": "spins opposed in all of the Cr–Cr pairs at 2.88 Å, all at 3.04 Å, half of the Cr–Mn pairs at 3.49 Å and half of the Mn–Mn pairs at 4.54 Å", "energy_meV_per_magnetic_atom": -18.9}, {"order": "Cr opposed to Mn (spins opposed in none of the Cr–Cr pairs at 2.88 Å, none at 3.04 Å, all of the Cr–Mn pairs at 3.49 Å and none of the Mn–Mn pairs at 4.54 Å)", "energy_meV_per_magnetic_atom": -2.2}, {"order": "parallel spins", "energy_meV_per_magnetic_atom": 0}]}, "structure": {"cell": {"a": 6.347, "b": 6.492, "c": 5.895}, "sites": [["Mn", "2a", 0, 0, 0], ["Cr", "4l", 0, 0.5, 0.241], ["W", "2d", 0, 0, 0.5], ["O", "4g", 0.2954, 0, 0], ["O", "4h", 0.3004, 0, 0.5], ["O", "8n", 0, 0.192, 0.2526]], "relaxed_in": "r²SCAN+U (U = 1.7 eV on Mn, 1 eV on Cr and 3 eV on W)", "starting_structure": "a calculated one from the Alexandria database"}, "ground_state": {"method": "r²SCAN+U", "program": "dft", "energy_above_hull_meV_per_atom": 41}, "notes_on_the_results": {"notes": ["By their coarse meshes of k-points, the list's energies can be several meV off.", "Spins are opposed in all of the Cr–Cr pairs at 2.84 Å and in none at 3.05 Å. The spins form alternating (111) layers, 0.9 to 1.7 Å apart.", "This is the lowest state found from 14 collinear starts. The list's distances and energies, per Mn or Cr atom, are from rougher runs with fewer k-points, on the structure relaxed from parallel spins. With the two compared states relaxed and with the full k-points, this state lies 28 meV per Mn or Cr atom below parallel spins. The list leaves out further states, from −18.1 up. In the list, the states at −2.2 and 0 are metals."]}}